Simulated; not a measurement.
{"material": "amorphous SiO₂/largely crystalline HfO₂ with an oxide layer of 75% Ba and 25% Ga", "family": "dipole layers between amorphous silica and largely crystalline hafnia", "design": {"dopant": "Ba", "codopant": "Ga", "share": 25}, "added_cations_1e14_per_cm2": {"Ba": 5.44, "Ga": 1.81}, "method": "Learned potentials made this structure. NEP89 quenched the two films, and PET-MAD relaxed them, and then, with every mass set to 25 u, melted the middle of the stack at 5000 K, held it at 3200 K for 4.5 ps, cooled it to 1400 K in 9 ps and then to 100 K, and relaxed it. r²SCAN at 500 eV (PAW, Γ point, dipole correction) then relaxed it for up to 12 steps, towards 0.12 eV/Å. Atoms tagged 0 stayed where the potentials put them, and those tagged 2 moved as one body. The undoped stacks' and crystalline oxides' values were calculated beforehand in the DFT code, with the same PAW files. A threshold shift is the vacuum step of a blank, which is the same stack with a layer of HfO₂, less this stack's.", "check_against_measurements": "This method missed its check: for six elements, differences between mean shifts were 0.32 V off, where 0.25 was allowed and predicting no change gives 0.44. That supports a large change's direction, and not its size. The other quantities are unchecked. No measured shift was compared for Ba. No measured shift was compared for Ga.", "limits": "There is no silicon channel, gate metal or fixed charge, and the layer was put at the interface by hand. The potentials have no explicit long-range electrostatics. PET-MAD's energies favour large dipoles more than r²SCAN's do, so it probably exaggerates differences between layers. The slab's free faces can set its gap. The melt's height is fixed by an assumed volume for each oxide, which the added thickness mostly repeats.", "note": "This is one small glass. Its step scatters from glass to glass by 0.6 to 1.2 V, depending on the layer, so only the mean of many is a prediction. A state's shares are as the DFT code divides it among the atoms, and another division would give other shares.", "zero_of_the_shifts": "The blank only adds HfO₂ to HfO₂, which should shift nothing, yet its vacuum step lies 0.26 ± 0.05 V from that of the stack with no layer, for an unknown cause. So the zero of these shifts is unsure by about that much, and those from the blank were mostly more negative than the measured ones.", "threshold_shift_of_all_cells_V": {"mean": -0.986, "standard_error": 0.088, "cells": 128, "mean_from_the_stack_with_no_layer": -0.721}, "r2SCAN": {"vacuum_step_hafnia_less_silica_eV": -0.295, "slab_gap_eV": 4.012, "highest_filled_state_shares": {"O": 0.95, "Si": 0.0, "Hf": 0.05, "Ga": 0.0, "Ba": 0.0}, "lowest_empty_state_shares": {"O": 0.52, "Si": 0.05, "Hf": 0.29, "Ga": 0.08, "Ba": 0.07}, "threshold_shift_V": -1.629, "largest_force_left_eV_per_angstrom": 0.108, "dopants": {"Ba": {"effective_coordination_number": 6.17, "oxygen_bond_angstrom": 2.733, "share_of_its_oxygens_on_Si": 0.4, "share_of_its_oxygens_on_Hf": 0.67}, "Ga": {"effective_coordination_number": 3.99, "oxygen_bond_angstrom": 1.877, "share_of_its_oxygens_on_Si": 0.12, "share_of_its_oxygens_on_Hf": 0.88}}, "Si_O_Si_bridges": 43, "oxygens_on_one_Si": 10, "O_O_bonds": 0}, "structure_from_the_learned_potentials": {"cell_angstrom": [10.5, 10.5, 29.0], "elements": "O O O O O Si O Si O O O O Si O Si O Si O Si O O O O Si O Si Si Si O Si O O O Si O Si Si O Si Si O O Si O O Si O Si O O O O O O O Si Si O O O O Si O O O O O O Si O O Si O O O O Hf O Hf Hf Hf Hf O O O O O O O Hf O O O O O O Hf O Hf Hf O O O O O O Hf O O O O Hf O Hf O O O Hf O Hf O O O O Hf O O O O O Hf Hf Hf O O Hf Hf O O Hf O Hf Hf Hf O O Ga O Ba Ba Ga O Ba O O O Ba O O Ba Ba", "tags": "11101000101010011001111111101001000111111101001000110011101000000100001011211122222121222121112122121111212211212121222222112212221211111211211211111111111111111", "positions_angstrom": [[4.142, 1.801, 10.124], [2.43, 7.785, 9.753], [3.434, 6.187, 11.598], [7.817, 4.798, 7.78], [10.081, 3.965, 12.093], [1.522, 1.25, 6.03], [5.402, 3.393, 7.524], [4.64, 0.647, 6.161], [4.625, 0.35, 17.936], [2.52, 8.545, 5.21], [4.019, 4.667, 9.558], [1.077, 5.396, 6.51], [4.734, 0.553, 9.297], [9.558, 6.74, 7.742], [8.636, 4.002, 6.624], [9.089, 1.182, 8.828], [2.889, 7.743, 11.331], [3.071, 0.876, 5.916], [10.462, 2.067, 8.383], [4.077, 8.572, 11.95], [9.751, 9.174, 12.836], [7.614, 6.769, 9.566], [2.707, 1.082, 12.327], [9.119, 5.008, 13.006], [8.522, 0.413, 11.253], [10.389, 7.82, 12.152], [4.936, 6.338, 16.241], [1.106, 8.886, 5.927], [7.625, 5.026, 12.482], [4.436, 5.568, 5.528], [0.708, 10.421, 5.467], [0.437, 2.732, 9.782], [4.964, 9.688, 5.527], [10.241, 6.297, 6.322], [1.336, 2.779, 5.424], [8.244, 9.805, 12.441], [3.047, 4.807, 10.842], [8.216, 9.291, 9.18], [3.832, 2.044, 11.728], [7.996, 0.329, 9.69], [1.482, 4.964, 10.503], [9.496, 4.964, 9.748], [2.011, 4.146, 6.056], [9.813, 7.756, 10.638], [1.316, 8.785, 7.554], [4.153, 4.334, 8.008], [3.338, 3.616, 11.857], [5.995, 3.208, 5.999], [0.04, 7.7, 5.544], [4.352, 5.691, 7.149], [9.118, 4.551, 14.567], [1.492, 7.914, 12.212], [7.597, 3.036, 5.893], [9.241, 5.176, 5.655], [3.427, 10.018, 9.271], [0.105, 4.132, 10.546], [8.268, 8.084, 10.225], [9.753, 3.099, 7.365], [7.522, 8.494, 11.645], [5.626, 4.54, 5.134], [3.855, 8.33, 7.448], [4.02, 8.399, 5.819], [4.667, 7.1, 5.083], [5.421, 1.825, 5.395], [1.115, 1.322, 7.575], [6.351, 0.454, 9.776], [2.792, 3.655, 7.41], [5.012, 0.698, 7.745], [2.661, 8.774, 8.471], [3.067, 4.83, 5.014], [5.182, 1.878, 12.564], [8.626, 5.834, 8.71], [0.196, 9.918, 18.484], [5.788, 0.41, 20.417], [2.268, 2.031, 23.984], [6.336, 0.642, 16.013], [4.092, 5.009, 19.418], [7.282, 3.082, 16.737], [7.517, 8.429, 23.557], [2.266, 5.842, 22.462], [0.517, 8.43, 23.56], [0.517, 3.178, 23.559], [7.517, 6.956, 22.169], [5.146, 7.978, 15.985], [0.516, 9.68, 21.975], [4.607, 5.992, 17.783], [0.518, 1.707, 22.17], [5.768, 7.284, 23.983], [0.518, 4.43, 21.977], [5.521, 2.189, 17.424], [9.265, 9.723, 23.931], [9.209, 5.643, 20.304], [5.981, 8.733, 19.05], [2.444, 0.5, 20.327], [9.266, 2.031, 23.983], [8.931, 6.922, 16.309], [4.018, 8.429, 23.56], [7.516, 1.706, 22.169], [5.931, 9.433, 17.127], [5.766, 5.842, 22.461], [4.987, 3.303, 18.99], [0.374, 6.819, 18.381], [5.686, 5.913, 20.358], [9.904, 4.503, 17.389], [2.266, 7.282, 23.986], [9.18, 0.696, 20.354], [5.766, 0.593, 22.459], [9.267, 7.282, 23.985], [8.574, 8.312, 19.51], [2.303, 5.577, 20.259], [4.015, 4.428, 21.978], [0.569, 5.138, 19.301], [7.516, 9.68, 21.973], [0.543, 2.868, 17.069], [4.015, 9.679, 21.976], [6.266, 5.661, 15.571], [2.264, 9.724, 23.934], [2.266, 0.594, 22.46], [0.517, 6.957, 22.17], [9.267, 0.594, 22.458], [5.767, 2.033, 23.984], [5.766, 4.474, 23.936], [0.15, 2.928, 19.25], [7.266, 1.114, 18.455], [7.517, 3.178, 23.56], [4.017, 1.706, 22.17], [9.718, 1.572, 16.227], [4.016, 6.955, 22.173], [7.514, 4.429, 21.976], [2.264, 4.473, 23.936], [7.554, 10.072, 19.784], [9.267, 5.843, 22.46], [7.51, 6.669, 19.803], [0.623, 8.666, 16.256], [7.993, 9.536, 17.243], [1.919, 9.92, 17.129], [4.086, 9.912, 19.746], [9.266, 4.472, 23.933], [7.416, 5.591, 18.245], [9.71, 8.26, 17.629], [5.767, 9.724, 23.933], [0.618, 0.972, 19.648], [8.12, 5.106, 16.428], [4.017, 3.178, 23.561], [7.458, 10.393, 13.648], [2.234, 4.353, 17.884], [3.099, 4.094, 16.182], [2.499, 0.015, 15.378], [4.469, 10.259, 13.841], [6.952, 2.591, 13.981], [8.096, 0.981, 16.765], [4.452, 2.934, 15.984], [7.939, 3.226, 19.755], [3.089, 8.884, 18.396], [9.929, 6.48, 12.971], [3.612, 5.77, 15.423], [0.794, 1.101, 13.826], [1.526, 3.454, 15.425], [1.65, 1.348, 17.846], [5.77, 6.63, 12.912], [0.856, 6.261, 15.417]]}, "structure_after_r2SCAN": {"cell_angstrom": [10.5, 10.5, 29.0], "elements": "O O O O O Si O Si O O O O Si O Si O Si O Si O O O O Si O Si Si Si O Si O O O Si O Si Si O Si Si O O Si O O Si O Si O O O O O O O Si Si O O O O Si O O O O O O Si O O Si O O O O Hf O Hf Hf Hf Hf O O O O O O O Hf O O O O O O Hf O Hf Hf O O O O O O Hf O O O O Hf O Hf O O O Hf O Hf O O O O Hf O O O O O Hf Hf Hf O O Hf Hf O O Hf O Hf Hf Hf O O Ga O Ba Ba Ga O Ba O O O Ba O O Ba Ba", "tags": "11101000101010011001111111101001000111111101001000110011101000000100001011211122222121222121112122121111212211212121222222112212221211111211211211111111111111111", "positions_angstrom": [[4.23, 1.797, 10.142], [2.511, 7.757, 9.735], [3.409, 6.135, 11.618], [7.817, 4.798, 7.78], [10.272, 4.031, 12.037], [1.522, 1.25, 6.03], [5.402, 3.393, 7.524], [4.64, 0.647, 6.161], [5.153, 0.335, 17.964], [2.52, 8.545, 5.21], [4.083, 4.655, 9.565], [1.077, 5.396, 6.51], [4.758, 0.539, 9.301], [9.558, 6.74, 7.742], [8.636, 4.002, 6.624], [9.091, 1.162, 8.763], [3.018, 7.728, 11.3], [3.071, 0.876, 5.916], [10.462, 2.067, 8.383], [4.283, 8.478, 11.864], [9.906, 9.202, 12.808], [7.659, 6.764, 9.618], [3.005, 0.95, 12.38], [9.367, 5.048, 12.998], [8.63, 0.401, 11.17], [10.547, 7.85, 12.124], [5.416, 6.287, 16.23], [1.106, 8.886, 5.927], [7.859, 5.11, 12.517], [4.436, 5.568, 5.528], [0.708, 10.421, 5.467], [0.452, 2.722, 9.768], [4.964, 9.688, 5.527], [10.241, 6.297, 6.322], [1.336, 2.779, 5.424], [8.418, 9.85, 12.406], [3.028, 4.794, 10.789], [8.262, 9.247, 9.168], [3.929, 2.089, 11.748], [8.033, 0.292, 9.646], [1.522, 5.013, 10.271], [9.502, 4.94, 9.712], [2.011, 4.146, 6.056], [9.909, 7.756, 10.634], [1.316, 8.785, 7.554], [4.153, 4.334, 8.008], [3.139, 3.54, 11.763], [5.995, 3.208, 5.999], [0.04, 7.7, 5.544], [4.352, 5.691, 7.149], [9.459, 4.524, 14.524], [1.646, 8.046, 12.177], [7.597, 3.036, 5.893], [9.241, 5.176, 5.655], [3.424, 10.029, 9.264], [0.168, 4.16, 10.473], [8.351, 8.075, 10.254], [9.753, 3.099, 7.365], [7.648, 8.524, 11.683], [5.626, 4.54, 5.134], [3.855, 8.33, 7.448], [4.02, 8.399, 5.819], [4.667, 7.1, 5.083], [5.421, 1.825, 5.395], [1.115, 1.322, 7.575], [6.384, 0.396, 9.759], [2.792, 3.655, 7.41], [5.012, 0.698, 7.745], [2.661, 8.774, 8.471], [3.067, 4.83, 5.014], [5.304, 2.207, 12.558], [8.626, 5.834, 8.71], [0.798, 9.808, 18.474], [6.373, 0.368, 20.385], [2.873, 1.988, 23.947], [6.796, 0.622, 16.011], [4.702, 4.99, 19.465], [7.76, 3.073, 16.72], [8.123, 8.385, 23.52], [2.871, 5.799, 22.425], [1.122, 8.386, 23.523], [1.123, 3.135, 23.522], [8.123, 6.912, 22.132], [5.632, 7.914, 15.955], [1.122, 9.637, 21.938], [5.114, 5.931, 17.77], [1.123, 1.664, 22.132], [6.374, 7.24, 23.946], [1.123, 4.387, 21.94], [6.032, 2.163, 17.439], [9.87, 9.679, 23.893], [9.821, 5.622, 20.248], [6.554, 8.709, 19.009], [3.032, 0.459, 20.275], [9.872, 1.988, 23.946], [9.442, 6.884, 16.242], [4.623, 8.385, 23.523], [8.122, 1.662, 22.132], [6.392, 9.388, 17.101], [6.372, 5.799, 22.424], [5.544, 3.274, 19.012], [0.937, 6.772, 18.214], [6.288, 5.897, 20.333], [10.379, 4.436, 17.327], [2.872, 7.238, 23.948], [9.774, 0.65, 20.306], [6.372, 0.55, 22.422], [9.872, 7.238, 23.948], [9.145, 8.291, 19.412], [2.884, 5.557, 20.208], [4.62, 4.385, 21.941], [1.178, 5.114, 19.187], [8.122, 9.636, 21.936], [1.021, 2.804, 17.01], [4.62, 9.635, 21.939], [6.724, 5.586, 15.544], [2.87, 9.68, 23.896], [2.872, 0.55, 22.423], [1.123, 6.913, 22.133], [9.872, 0.55, 22.421], [6.372, 1.989, 23.947], [6.372, 4.431, 23.898], [0.724, 2.875, 19.18], [7.828, 1.083, 18.414], [8.122, 3.134, 23.523], [4.623, 1.663, 22.133], [10.19, 1.504, 16.176], [4.622, 6.911, 22.136], [8.12, 4.386, 21.939], [2.869, 4.43, 23.899], [8.13, 10.054, 19.74], [9.873, 5.799, 22.423], [8.123, 6.646, 19.788], [1.136, 8.709, 16.133], [8.484, 9.478, 17.136], [2.528, 9.808, 17.134], [4.676, 9.85, 19.75], [9.872, 4.428, 23.896], [7.954, 5.573, 18.236], [10.239, 8.242, 17.534], [6.373, 9.68, 23.895], [1.202, 0.911, 19.591], [8.593, 5.075, 16.415], [4.622, 3.134, 23.524], [7.688, 10.512, 13.606], [2.684, 4.301, 17.824], [3.573, 4.043, 16.159], [3.235, -0.184, 15.406], [4.991, 10.263, 13.66], [7.176, 2.719, 14.034], [8.57, 0.902, 16.692], [4.96, 2.92, 15.994], [8.551, 3.2, 19.699], [3.728, 8.787, 18.373], [10.189, 6.51, 12.966], [4.096, 5.726, 15.387], [1.22, 0.583, 14.028], [2.019, 3.389, 15.386], [2.161, 1.258, 17.735], [5.858, 6.481, 12.911], [1.298, 6.178, 15.339]]}, "run_times": ["melt and quench of 2 cells with the learned potential PET-MAD, 64 runs (161 atoms): 2,061 to 5,702 s each on 4 vCPUs (AMD EPYC, Intel Xeon).", "r²SCAN relaxation, 128 runs (161 atoms): 118 to 1,322 s each on 16 vCPUs (AMD EPYC, Intel Xeon).", "HSE06 single point, 4 runs (161 atoms): 533 to 965 s each on 16 vCPUs (AMD EPYC, Intel Xeon)."]}